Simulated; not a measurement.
{"reaction": "IrCp(CO)(PF3) → IrCp(PF3) + CO", "what": "Loss of CO from carbonyl(cyclopentadienyl)(trifluorophosphine)iridium as a neutral molecule, in the gas", "ligands": {"Cp": "cyclopentadienyl", "CO": "carbonyl", "PF3": "trifluorophosphine"}, "about": "Each species is calculated as one uncharged molecule in vacuum, in its lowest form found, whatever its form in a real solid, liquid or vapour. Molecules are chosen to fill series, and some have never been made.", "series": ["Loss of CO from MCp(CO)(PF3) as a neutral molecule, in the gas", "Loss of CO from IrCp(CO)Z (Z neutral) as a neutral molecule, in the gas"], "method": {"program": "The DFT code, in Gaussian basis sets, with all electrons and scalar relativity (X2C).", "structures": "Shapes, conformers and spins were searched with the learned potential OrbMol-v2. The lowest few of each spin were then relaxed in PBE0-D3(BJ), which also gave the harmonic vibrations. That used x2c-TZVPPall on C and H, and the energies' basis on other atoms.", "energies": "Single points on those structures, each with a search for lower electronic states, in x2c-TZVPPall (quadruple zeta from K on) with added diffuse functions, and with no counterpoise correction. Open shells are unrestricted, and so is a singlet where that lowers it. Each species has the spin that is lowest in ωB97M-V, which is the main method. ωB97M(2) is a double hybrid. Its second-order term can fail badly for a partly filled d shell, above all in the first row.", "CCSD(T)": "On restricted Hartree–Fock orbitals, in x2c-TZVPPall, plus MP2's change on going to x2c-QZVPPall with added diffuse functions. Hf to Hg instead have cc-pwCVTZ-PP and cc-pwCVQZ-PP, with core potentials. The valence is correlated, with any shells just under it, and the rest is frozen. It isn't extrapolated to a complete basis.", "thermal_terms": "An ideal gas at 1 bar, of rigid rotors with PBE0-D3(BJ)'s unscaled harmonic vibrations. The entropy of modes under about 100 cm⁻¹ is damped by Grimme's formula. Only one conformer counts, so entropies and free energies of floppy molecules are rough. All the methods share these terms, and the spin–orbit shift.", "charges_and_bond_orders": "Intrinsic charges and spin populations come from the DFT code's own form of intrinsic atomic orbitals, and bond orders are Wiberg–Mayer indices in similar orbitals.", "spin_orbit_coupling": "Its shift is that of self-consistent two-component PBE0, in a triple-zeta basis with spin–orbit core potentials on heavy atoms. A light degenerate radical has its first-order lowering instead, and a free F, Cl or Br atom has its hydride's shift plus that lowering (an atom's from the DFT code's built-in PBE atom)."}, "check_against_measurements": "This reaction counts as unchecked, as the check had too few cases like it. On 25 measured binding enthalpies of neutral ligands (mostly CO on transition metals, and amines and ethers on group 13), ωB97M-V is off by a mean of 13 kJ/mol (12%), and misses the marks that were set beforehand.", "check_of_the_search": "Of 139 random reactions that were searched again, with 2.5 times the effort and other random starts, 0 of 263 species and 2 of 32 saddles came out over 4 kJ/mol lower. The largest fall in a barrier was 41 kJ/mol (13%). The reaction enthalpies moved by a mean of 0.1 kJ/mol (0.04%). That leaves out 1 whose repeat hadn't ended.", "products_less_reactants": {"enthalpy_at_298_K_kJ_per_mol": {"ωB97M-V": 279.6, "PBE0-D3(BJ)": 307.7, "r²SCAN-D4": 310.0, "ωB97M(2)": 306.3, "CCSD(T)": 293.5}, "agreement": "The 5 values agree on its sign. They span 30 kJ/mol, or 11% of ωB97M-V's.", "its_parts_kJ_per_mol": {"ωB97M-V electronic energy": 296.7, "spin–orbit shift": -8.6, "PBE0-D3(BJ) zero-point energy": -12.3, "heating to 298 K": 3.8}, "PBE0-D3(BJ)_entropy_at_298_K_J_per_mol_K": 167, "ωB97M-V_Gibbs_energy_at_1_bar_kJ_per_mol": {"298 K": 230, "500 K": 195, "700 K": 161}, "D3(BJ)_dispersion's_part_of_PBE0's_value_kJ_per_mol": 10.5}, "the_broken_bond_in_PBE0-D3(BJ)": {"ligand": "CO", "distances_Å": {"Ir–C": 1.841}, "bond_order": 1.15, "relaxed_force_constant_N_per_m": 449, "ligand's_intrinsic_charge_e": -0.16, "ligand's_Bader_charge_e": -0.2, "electronic_energy_to_part_the_unrelaxed_fragments_kJ_per_mol": 337, "their_relaxation_afterwards_kJ_per_mol": {"the rest": -9, "the ligand": -3}}, "ceilings_on_the_rate": {"method": "A rough ceiling, as no path was searched: the equilibrium constant, times the rate at which the two products would rejoin if every collision of hard spheres 5 Å across did so, and at most kT/h. A barrier to rejoining, a change of spin or the need to line up makes the real rate lower, perhaps by powers of ten. It's the forward rate alone, in the high-pressure limit, so a small molecule at a reactor's pressure can be far slower, and a surface far faster. The rates aren't checked against measurements, and an error of 10 kJ/mol changes one 8-fold at 300 °C. The methods share their entropies, whose error can be tenfold too, and isn't in the spread.", "200 °C": {"log10_of_the_rate_per_s": {"ωB97M-V": -12.2, "PBE0-D3(BJ)": -15.3, "r²SCAN-D4": -15.5, "ωB97M(2)": -15.1, "CCSD(T)": -13.7}, "spread_across_methods_in_powers_of_ten": 3.4, "in_ωB97M-V": {"set_by": "the products' parting", "ΔH_kJ_per_mol": 279, "log10_of_the_prefactor_of_exp(−ΔH/RT)_per_s": 18.6}}, "300 °C": {"log10_of_the_rate_per_s": {"ωB97M-V": -6.8, "PBE0-D3(BJ)": -9.4, "r²SCAN-D4": -9.6, "ωB97M(2)": -9.3, "CCSD(T)": -8.1}, "spread_across_methods_in_powers_of_ten": 2.8, "in_ωB97M-V": {"set_by": "the products' parting", "ΔH_kJ_per_mol": 278, "log10_of_the_prefactor_of_exp(−ΔH/RT)_per_s": 18.5}}, "400 °C": {"log10_of_the_rate_per_s": {"ωB97M-V": -3.1, "PBE0-D3(BJ)": -5.2, "r²SCAN-D4": -5.4, "ωB97M(2)": -5.1, "CCSD(T)": -4.1}, "spread_across_methods_in_powers_of_ten": 2.4, "in_ωB97M-V": {"set_by": "the products' parting", "ΔH_kJ_per_mol": 278, "log10_of_the_prefactor_of_exp(−ΔH/RT)_per_s": 18.5}}}, "species": [{"species": "IrCp(CO)(PF3)", "name": "carbonyl(cyclopentadienyl)(trifluorophosphine)iridium", "formula": "C6H5F3IrOP", "spin": "singlet", "spins_tried": ["singlet", "triplet"], "starts_relaxed": {"by the learned potential": 30, "by DFT, until clearly higher": 6}, "in_PBE0-D3(BJ)": {"bonds_to_the_centre": [{"ligand": "Cp", "count": 1, "binds": "by 5 of its 5 possible donor atoms", "distances_Å": {"Ir–C": [2.233, 2.25, 2.273, 2.277, 2.282]}, "sum_of_those_bonds'_orders": 1.06, "ligand's_intrinsic_charge_e": -0.37}, {"ligand": "CO", "count": 1, "distances_Å": {"Ir–C": 1.841}, "bond_order": 1.15, "relaxed_force_constant_N_per_m": 449, "ligand's_intrinsic_charge_e": -0.16}, {"ligand": "PF3", "count": 1, "distances_Å": {"Ir–P": 2.129}, "bond_order": 0.97, "relaxed_force_constant_N_per_m": 360, "ligand's_intrinsic_charge_e": 0.12}], "angles_degrees": {"C–Ir–Cp": [136], "C–Ir–P": [89], "Cp–Ir–P": [135]}, "centre's_charge_e": {"intrinsic": 0.4, "Bader": 0.27}, "dipole_moment_D": 3.85, "highest_filled_level_eV": -6.16, "orbital_gap_eV": 5.34, "zero_point_energy_kJ_per_mol": 274.1, "entropy_at_298_K_J_per_mol_K": 462, "strongest_harmonic_infrared_bands_[cm⁻¹,km/mol]": [[548, 101], [872, 204], [896, 326], [914, 320], [2102, 920]], "atoms_Å": "Ir 0.000 0.000 0.000; C -0.504 1.537 1.596; C -1.715 0.923 1.125; C -1.686 -0.451 1.463; C -0.424 -0.701 2.077; C 0.285 0.538 2.199; H -0.248 2.580 1.501; H -2.524 1.435 0.628; H -2.457 -1.177 1.267; H -0.086 -1.654 2.451; H 1.255 0.672 2.648; C 0.018 0.784 -1.665; O 0.019 1.282 -2.699; F 2.681 -1.753 -0.062; P 1.295 -1.514 -0.749; F 0.838 -3.010 -0.703; F 1.783 -1.479 -2.225"}}, {"species": "IrCp(PF3)", "name": "(cyclopentadienyl)(trifluorophosphine)iridium", "formula": "C5H5F3IrP", "spin": "triplet", "⟨S²⟩_in_ωB97M-V": 2.005, "spins_tried": ["singlet", "triplet"], "electronic_energies_of_other_low_spins_over_this_one_kJ_per_mol": {"broken-symmetry singlet (a mixture of spins, with ⟨S²⟩ = 0.61 in ωB97M-V)": {"ωB97M-V": 10.9, "PBE0-D3(BJ)": 10.3, "r²SCAN-D4": 12.2, "ωB97M(2)": 7.3}}, "starts_relaxed": {"by the learned potential": 82, "by DFT, until clearly higher": 2}, "in_PBE0-D3(BJ)": {"bonds_to_the_centre": [{"ligand": "Cp", "count": 1, "binds": "by 5 of its 5 possible donor atoms", "distances_Å": {"Ir–C": [2.224, 2.243, 2.243, 2.266, 2.266]}, "sum_of_those_bonds'_orders": 1.53, "ligand's_intrinsic_charge_e": -0.33}, {"ligand": "PF3", "count": 1, "distances_Å": {"Ir–P": 2.132}, "bond_order": 1.08, "relaxed_force_constant_N_per_m": 334, "ligand's_intrinsic_charge_e": 0.06}], "angles_degrees": {"Cp–Ir–P": [138]}, "centre's_charge_e": {"intrinsic": 0.26, "Bader": 0.1}, "centre's_intrinsic_spin_population": 1.36, "dipole_moment_D": 3.35, "highest_filled_level_eV": -5.68, "orbital_gap_eV": 2.94, "zero_point_energy_kJ_per_mol": 248.4, "entropy_at_298_K_J_per_mol_K": 432, "strongest_harmonic_infrared_bands_[cm⁻¹,km/mol]": [[544, 109], [822, 51], [873, 263], [895, 686], [1022, 28]], "atoms_Å": "Ir 0.000 0.000 0.000; C 1.391 1.655 0.678; C 0.942 0.927 1.812; C 1.395 -0.421 1.680; C 2.134 -0.514 0.461; C 2.127 0.765 -0.156; H 1.199 2.697 0.479; H 0.360 1.325 2.628; H 1.241 -1.216 2.391; H 2.612 -1.399 0.074; H 2.590 1.016 -1.097; F -1.395 -0.303 -2.909; P -1.136 0.640 -1.687; F -2.604 1.162 -1.540; F -0.575 1.858 -2.496"}}, {"species": "CO", "name": "carbon monoxide", "formula": "CO", "smiles": "[C-]#[O+]", "spin": "singlet"}], "run_times": ["search over shapes, conformers and spins, with the learned potential OrbMol-v2, 3 runs (2 to 17 atoms): 11 to 128 s each on 4 vCPUs (Intel Xeon).", "PBE0-D3(BJ) relaxations and vibrations, in the DFT code, 2 runs (15 to 17 atoms): 1,958 to 2,567 s each on 8 vCPUs (AMD EPYC).", "single points in four functionals, with PBE0's charges and bond orders, in the DFT code, 3 runs (15 to 17 atoms): 268 to 521 s each on 8 vCPUs (AMD EPYC).", "PBE0-D3(BJ) relaxations and vibrations, in the DFT code (2 atoms): 6 s on 4 vCPUs (AMD EPYC).", "single points in four functionals, with PBE0's charges and bond orders, in the DFT code (2 atoms): 9 s on 4 vCPUs (AMD EPYC).", "PBE0 single points without and with spin–orbit coupling, in the DFT code, 2 runs (15 to 17 atoms): 24 to 146 s each on 8 vCPUs (AMD EPYC).", "CCSD(T) in a triple-zeta basis, and MP2 in a quadruple-zeta one, in the DFT code, 2 runs (15 to 17 atoms): 34 to 85 s each on one H200.", "PBE0 single points without and with spin–orbit coupling, in the DFT code (2 atoms): 3 s on 4 vCPUs (AMD EPYC).", "CCSD(T) in a triple-zeta basis, and MP2 in a quadruple-zeta one, in the DFT code (2 atoms): 3 s on 4 vCPUs (AMD EPYC).", "PBE0-D3(BJ) single points of the two unrelaxed fragments, in the DFT code (15 atoms): 41 s on 8 vCPUs (AMD EPYC)."]}